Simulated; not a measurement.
{"molecule": "GeCpCl3", "what": "The cross section and rate for the ionisation of trichloro(cyclopentadienyl)germane by electrons, with its polarisability, in the gas", "formula": "C5H5Cl3Ge", "ligands": {"Cp": "cyclopentadienyl"}, "about": "Each species is calculated as one molecule in vacuum, in its lowest form found. Molecules are chosen to fill series, and some have never been made.", "series": ["The ions of MCpCl3, in the gas", "The ions of GeCl3X, in the gas"], "method": {"structure": "The lowest form found of the neutral, a singlet, from starts that the learned potential OrbMol-v2 proposed. It was relaxed in ωB97X-D3(BJ), in PySCF.", "cross_section": "The binary-encounter-Bethe (BEB) model of Kim and Rudd (Phys. Rev. A 50, 3954), a formula with no fitted constant, on the binding and kinetic energies of Hartree–Fock orbitals from PySCF 2.15.1. Those are in def2-TZVP. The level with the largest share (100%) of the orbital that ωB97X-D3(BJ)'s ion lacks is moved to ωB97M-V's vertical ionisation energy, as is any that lies above that, and the others keep Hartree–Fock's energies, which are often too deep. The rates depend strongly on those levels, so they're rougher than the peak. It's the total over all the ions that a collision gives, but leaves out excitation followed by autoionisation. Orbitals of like energies are listed together. Atoms beyond Ne have that basis uncontracted, and SBKJC core potentials, after Huo and Kim (Chem. Phys. Lett. 319, 576). Ionisation from those cores is left out.", "on_G₀W₀'s_levels": "The same sum, on ωB97X-D3(BJ)'s orbitals in that basis, with their binding energies from PySCF's G₀W₀ (density-fitted, by analytic continuation), and with no level moved. Each estimates a band of the photoelectron spectrum, without spin–orbit coupling, though beyond about 20 eV a real band often breaks up into satellites. Levels that DFT puts deeper than 40 eV only keep DFT's energies, and are marked so. A level's make-up is Löwdin's, in the free atoms' orbitals.", "dipole_and_polarisability": "ωB97M-V without its VV10 term, in PySCF, with all electrons in x2c-TZVPPall and diffuse functions. The polarisability is the electronic part alone, from the dipole in small static fields."}, "checks_against_measurements": ["On 13 measured peak cross sections of main-group molecules (etchants, CO2 and halides of Si, Ga, Ge and Sn), BEB on Hartree–Fock's levels is off by a mean of 1.54 Å² (20.6%), and it misses the limits that were set beforehand (20% in values, 50% in their differences, and 85% of those with the right sign). Its mean signed error is -9.8%, and its largest is 3.71 Å². Its differences between related molecules are 38% off, and 10 of the 11 that are clearly not zero have the right sign. On those 13, BEB on G₀W₀'s levels is off by 22.7%, and misses the limits too. On 7 more (alcohols, oxides of nitrogen and C2H2), which are too few to judge, the two are off by 12.5% and 20.6%, or 16.1% and 19.5% with a rough value for SiMe4.", "The rates, and the cross sections away from the peak, aren't checked.", "On 240 measured photoelectron bands up to 20 eV, of 50 small closed-shell molecules with no metal (matched in order), G₀W₀ is off by a mean of 0.24 eV (1.6%) and at most 1.0 eV, which passes the limit of 3% that was set beforehand. On 58 measured first bands of closed shells, many with heavy atoms, G₀W₀ is off by a mean of 0.15 eV (1.3%) and at most 0.5 eV, which passes the limit of 3% that was set beforehand. Radicals' aren't checked.", "On 16 measured polarisabilities (of hydrides, halides, three metallocenes and OsO4), ωB97M-V is off by a mean of 0.31 Å³ (3.6%), which passes the limit of 6% that was set beforehand, as do its trends. It had no case like this one, so this counts as unchecked."], "vertical_ionisation_energy_eV": {"ωB97M-V": 8.89, "PBE0-D3(BJ)": 8.81, "r²SCAN-D4": 8.73, "B2GP-PLYP-D3(BJ)": 8.95}, "Hartree–Fock_orbitals_[binding_eV,kinetic_eV,electrons]": [[9.1, 29.3, 2, "moved to the ionisation energy"], [11.0, 27.8, 2], [12.6, 24.4, 6], [13.1, 24.1, 4], [13.3, 23.0, 2], [14.5, 30.6, 4], [14.9, 33.0, 2], [15.1, 24.4, 4], [15.9, 34.8, 2], [16.3, 25.9, 2], [19.1, 21.3, 2], [19.7, 24.7, 2], [20.5, 34.9, 2], [21.2, 33.9, 2], [26.7, 38.1, 2], [26.9, 42.7, 2], [29.6, 14.7, 4], [30.7, 14.0, 2], [32.2, 36.5, 2], [306.3, 435.9, 10]], "BEB_cross_section_Å²": {"10 eV": 0.207, "12 eV": 0.699, "15 eV": 2.65, "20 eV": 7.59, "30 eV": 14.7, "50 eV": 20.7, "70 eV": 21.9, "100 eV": 21.2, "200 eV": 16.6, "500 eV": 9.59, "1000 eV": 5.78}, "its_peak": {"eV": 72, "Å²": 21.9}, "BEB_rate_coefficient_for_Maxwellian_electrons_m³_per_s": {"kT = 2 eV": {"value": 4.8e-16, "with_the_methods'_highest_and_lowest_ionisation_energies": [4.7e-16, 5.1e-16]}, "kT = 3 eV": {"value": 4e-15, "with_the_methods'_highest_and_lowest_ionisation_energies": [3.9e-15, 4.1e-15]}, "kT = 5 eV": {"value": 2.7e-14, "with_the_methods'_highest_and_lowest_ionisation_energies": [2.7e-14, 2.8e-14]}, "kT = 10 eV": {"value": 1.5e-13, "with_the_methods'_highest_and_lowest_ionisation_energies": [1.5e-13, 1.5e-13]}}, "on_G₀W₀'s_levels": {"G₀W₀_levels_[binding_eV,kinetic_eV,electrons,make-up]": [[9.1, 31.3, 2, "96% C 2p"], [10.6, 29.1, 2, "66% C 2p, 24% Cl 3p"], [11.8, 24.7, 4, "98% Cl 3p"], [11.9, 24.4, 2, "98% Cl 3p"], [12.3, 24.1, 6, "84% Cl 3p"], [13.4, 33.5, 4, "62% C 2p"], [13.6, 34.1, 2, "61% C 2p, 20% Cl 3p"], [14.1, 22.8, 2, "61% Cl 3p"], [14.2, 26.6, 2, "44% Cl 3p, 30% C 2p"], [14.4, 32.0, 2, "52% C 2p, 20% Cl 3p"], [15.0, 24.6, 2, "54% C 2p, 22% Cl 3p"], [17.7, 25.0, 4, "43% C 2p"], [18.4, 35.7, 2, "51% C 2p, 23% C 2s"], [18.9, 31.4, 2, "37% C 2p, 21% C 2s"], [22.9, 38.5, 2, "51% C 2s, 27% C 2p"], [23.1, 43.3, 2, "56% C 2s, 29% C 2p"], [25.0, 14.9, 4, "86% Cl 3s"], [26.1, 16.0, 2, "66% Cl 3s"], [27.2, 34.7, 2, "59% C 2s"], [280.3, 435.4, 10, "99% C 1s", "DFT's"]], "BEB_cross_section_Å²": {"10 eV": 0.154, "12 eV": 0.725, "15 eV": 3.63, "20 eV": 9.41, "30 eV": 17.5, "50 eV": 23.8, "70 eV": 24.8, "100 eV": 23.8, "200 eV": 18.4, "500 eV": 10.6, "1000 eV": 6.34}, "its_peak": {"eV": 70, "Å²": 24.8}, "BEB_rate_coefficient_for_Maxwellian_electrons_m³_per_s": {"kT = 2 eV": 5.7e-16, "kT = 3 eV": 4.9e-15, "kT = 5 eV": 3.3e-14, "kT = 10 eV": 1.7e-13}, "agreement": "Its first level, at 9.09 eV, is 2% above ωB97M-V's vertical ionisation energy. Its peak is 13% above that on Hartree–Fock's levels, and its rate at kT = 3 eV is 24% above theirs."}, "in_ωB97M-V": {"dipole_moment_D": 2.55, "mean_polarisability_Å³": 18.7}, "atoms_in_ωB97X-D3(BJ)_Å": "Ge 0.000 0.000 0.000; C 1.384 -1.288 -2.024; C 1.692 -0.366 -0.887; C 2.496 -1.201 0.058; C 2.560 -2.463 -0.433; C 1.871 -2.516 -1.724; H 0.820 -0.997 -2.912; H 2.105 0.621 -1.149; H 2.908 -0.835 0.999; H 3.044 -3.313 0.050; H 1.770 -3.413 -2.339; Cl -1.298 1.084 -1.296; Cl -1.005 -1.764 0.603; Cl 0.311 1.204 1.729", "run_times": ["ωB97X-D3(BJ) relaxations of a neutral species, with its vibrations, and its single points in four functionals and with spin–orbit coupling, and its ions at that structure, its Hartree–Fock orbitals and its dipole in small fields, in PySCF (14 atoms): 1,154 s on 8 vCPUs (Intel Xeon).", "ωB97X-D3(BJ) single points of a neutral and its cation, with the neutral's Hartree–Fock orbitals and G0W0 levels, in PySCF (14 atoms): 219 s on 8 vCPUs (Intel Xeon)."]}